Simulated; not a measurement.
{"formula": "BaAu2InSe4", "space_group": "I222", "property": "Bader charges", "method": {"name": "r²SCAN+rVV10, with Bader's analysis of the density", "program": "our DFT code", "known_error": "In our tests on over 100 crystals, our DFT code's and VASP's mean charges of an element differed by 0.01 e in the median, and by about 0.3 e at most, in perchlorates, where our DFT code's match a calculation with all the electrons."}, "notes": ["A Bader charge is not an oxidation state: in a salt it's usually smaller, and in an alloy it also counts how the atoms share the space.", "Our own script averages the atoms' charges, and gives any maximum of the density on a bond between two like atoms of a non-metal or metalloid to those atoms.", "Electrons between the atoms, as in an electride, count as an atom's unless the density has a maximum there.", "The values leave out spin–orbit coupling."], "values": {"mean_charges_e": {"Ba": 1.48, "Au": 0.05, "In": 1.13, "Se": -0.68}, "mean_basin_volumes_Å3": {"Ba": 26.4, "Au": 24.6, "In": 19.1, "Se": 29.9}}, "structure": {"cell": {"a": 7.076, "b": 7.311, "c": 8.294}, "sites": [["Ba", "2a", 0, 0, 0], ["Au", "4j", 0, 0.5, 0.1724], ["In", "2c", 0, 0, 0.5], ["Se", "8k", 0.2149, 0.2028, 0.3202]], "relaxed_in": "r²SCAN+rVV10", "starting_structure": "a calculated one from the Alexandria database"}, "ground_state": {"method": "r²SCAN+rVV10", "program": "our DFT code", "energy_above_hull_meV_per_atom": 55, "magnetic_order": "none"}, "run_times": {"this_property": ["Our DFT code, r²SCAN+rVV10 single point with Bader charges (8 atoms, 432 k-points): 15 s on 16 vCPUs (AMD EPYC)."]}}